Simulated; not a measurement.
{"formula": "VTe2", "space_group": "P-6m2", "property": "orbital make-up of the electronic states", "method": {"name": "r²SCAN+rVV10, with Löwdin's projections of the states", "program": "our DFT code", "known_error": "In our tests on 61 crystals, our DFT code and VASP agreed within 0.05 eV on a centre and 1 point on a share nine times in ten, but another choice of orbitals often changes a share by 10 to 60% of itself, and typically moves a centre by 0.1 eV, or by 0.3 for an early metal's d and 0.7 for a metal's p."}, "notes": ["Our DFT code projects the states on free atoms' orbitals, made orthogonal by Löwdin's method, and our own script averages over energy, so counts and shares are approximate.", "A shell's centre is the mean energy of the middle 80% of its filled states, over all its element's atoms, and its marks are the means around their 10% and 90% points. Its count includes its share of the bonds, so a formally empty shell has one too.", "Energies are from the Fermi level, and states are counted down to −17 eV. A shell may have gaps between its marks, so its centre is a mean and needn't be a level. Weight in a distant band can pull a mark far out, and the centre too.", "Densities of states are of both spins, and are converged to about 5%, except beside narrow peaks and in dips. Those at the Fermi level are averaged over about 0.1 eV, so beside a steep edge they take in its tail.", "The rest of the states lies in shells that aren't named, such as most elements' outer s, or in no orbital, as between the atoms. Most metals' empty p shells aren't projected on, so their neighbours' counts and shares take in part of that weight.", "These states are calculated without spin–orbit coupling, which would split Te 5p.", "The remaining notes are on the crystal's structure and ground state.", "r²SCAN+rVV10 can give a metal moments that are too large, or that the real one lacks, and can choose the wrong order."], "caution": "The crystal's structure or ground state is in some doubt; see the notes after the results.", "values": {"filled_shells": {"V 3d": {"electrons_per_atom": 3.9, "centre_eV": -1.81, "lower_mark_eV": -4.6, "upper_mark_eV": -0.7}, "Te 5s": {"electrons_per_atom": 1.9, "centre_eV": -11.26, "lower_mark_eV": -12.4, "upper_mark_eV": -7.7}, "Te 5p": {"electrons_per_atom": 4.3, "centre_eV": -2.9, "lower_mark_eV": -5.0, "upper_mark_eV": -1.0}}, "states_at_the_fermi_level_per_eV_per_atom": 0.19, "mean_states_per_eV_per_atom_in_ranges_from_the_fermi_level": {"−1.5 to 0 eV": 0.86, "−0.3 to 0 eV": 0.14, "0 to 0.3 eV": 0.36, "0 to 1.5 eV": 0.66}, "shares_at_the_fermi_level_percent": {"V 3d": 58, "Te 5p": 38, "Te 5s": 1, "the rest": 4}, "states_at_the_fermi_level_per_eV_per_atom_of_its_element": {"V 3d": 0.33, "Te 5s": 0.002, "Te 5p": 0.11}}, "structure": {"cell": {"a": 3.624, "c": 27.446}, "sites": [["V", "1a", 0, 0, 0], ["V", "1d", "1/3", "2/3", 0.5], ["V", "2g", 0, 0, 0.2496], ["Te", "2g", 0, 0, 0.4372], ["Te", "2h", "1/3", "2/3", 0.0628], ["Te", "2i", "2/3", "1/3", 0.187], ["Te", "2i", "2/3", "1/3", 0.3126]], "relaxed_in": "r²SCAN+rVV10", "starting_structure": "a calculated one from the Open Quantum Materials Database"}, "ground_state": {"method": "r²SCAN+rVV10", "program": "our DFT code", "energy_above_hull_meV_per_atom": 138, "magnetic_order": "ferrimagnetic", "kind_of_order_is_decided_in_this_method": false}, "notes_on_the_results": {"notes": ["Within 1.5 eV of the Fermi level the density of states, per eV and atom and averaged over about 0.1 eV, is highest (1.59) at −0.90 eV. It stays above half of that from −2.28 to −0.63 eV, which reaches beyond those 1.5 eV. Within 1.5 eV of the Fermi level it is lowest (0.13) at −0.15 eV.", "The remaining notes are on the crystal's structure and ground state.", "The crystal lies 138 meV per atom above another structure of this formula, one built by analogy with a form of MnTe₂, in space group Pa-3.", "Another structure of this formula, one from the Materials Project in space group P-3m1, lies 34 meV per atom below the crystal.", "The magnetic order is undecided, since the lowest states are too close to rank with confidence. Its opposed V moments are equal, as in an antiferromagnet, and it counts as ferrimagnetic only because no symmetry relates their sites.", "The V ions lie on a symmetry axis and, by a rough count from the net moment, may have their d level partly filled, and no run started from a Jahn–Teller distortion that alternates from ion to ion. So r²SCAN+rVV10 could have missed a gap that needs such a distortion, or an order of the orbitals or charges.", "The ground state's bands, in r²SCAN+rVV10, touch or overlap only slightly, and that functional can close a real gap."]}, "run_times": {"this_property": ["Our DFT code, r²SCAN+rVV10 single point with density of states (12 atoms, 363 k-points, 1,323-point k-mesh for the density of states, spin-polarised): 95 s on 16 vCPUs (AMD EPYC)."]}}